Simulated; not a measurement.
{"series": "Crystals in P6_3/mmc with 2 Rh and 2 X in the primitive cell: Hall coefficients", "what_changes": "the element X, and at times its site or the structure's type", "about": "These values are gathered from the members' own records, and the series may have further members that aren't given here. A pair of members is compared in the methods that have both. The methods disagree on it if two put it in opposite orders, each by more than any stated margin, and it's otherwise too close to tell if one is within that margin. Signs are counted likewise. A percentage is null where the mean size is within the margin. Agreement between methods doesn't show that they're right.", "quantities": [{"quantity": "the mean weak-field Hall coefficient at 295 K, for equal mean free paths, in 1e-10 m³/C", "methods_and_checks": ["Plane-wave PAW DFT, on perfect crystals at zero pressure, some of which may really be disordered, or stable only at another pressure or temperature. The main method is r²SCAN. Every method takes the main one's 0 K lattice. The transport is semiclassical, and the scattering isn't calculated: all states are assumed to have equal paths. The mean is a third of the Hall tensor's trace, and is negative for electrons. Our Hall coefficients missed their lab check, which was fixed beforehand for equal paths. In 15 nonmagnetic compounds at room temperature, two of them silicides and none an aluminide, the main method's differed from the measured ones by a median 59%, with one sign wrong, and 5 of 14 elements' signs were wrong too. For equal times the compounds' differed by 57%, with no sign wrong. With the phonons' own scattering they differed by 39%, with no sign wrong, in the 14 that gave a value. Most of the measurements are of films or were read off figures, and three doubtful ones were left out. Other studies of three of our worst misses, which we looked for only afterwards, differ from those used by up to tenfold and lie nearer to ours, so these figures may overstate our errors up to twofold."], "members": [{"member": "RhB (P6_3/mmc)", "note": "For a field along at least one axis, the Hall coefficient's sign depends on the scattering. In r²SCAN its bands' parts of the mean Hall coefficient for equal paths nearly cancel, so unequal scattering could change even its sign.", "r²SCAN": 1.15, "PBEsol": 1.08, "LAK": 1.14, "HSE06": 1.22, "r²SCAN with spin–orbit coupling": 1.15}, {"member": "RhTe (P6_3/mmc)", "note": "In HSE06 the program warned of a possible lower state, with a gap or unpaired spins, though true metals can get that warning too. None was searched for. The mean Hall coefficient's sign depends on the scattering: r²SCAN's for equal paths is the opposite of that for the phonons' own scattering in PBEsol, and so may be wrong.", "r²SCAN": -0.559, "PBEsol": -0.405, "LAK": -0.638, "HSE06": 0.038, "r²SCAN with spin–orbit coupling": -0.149}, {"member": "RhBi (P6_3/mmc)", "note": "In HSE06 the program warned of a possible lower state, with a gap or unpaired spins, though true metals can get that warning too. None was searched for. Its lattice has imaginary harmonic phonons at 295 K in r²SCAN, PBEsol and RPBE, of up to 4.6i meV. Whether the real crystal keeps this structure wasn't calculated. The mean Hall coefficient's sign depends on the scattering: r²SCAN's for equal paths is the opposite of that for equal times, and so may be wrong. In r²SCAN its bands' parts of the mean Hall coefficient for equal paths nearly cancel, so unequal scattering could change even its sign.", "r²SCAN": -0.049, "PBEsol": 0.05, "LAK": -0.001, "HSE06": 0.246, "r²SCAN with spin–orbit coupling": -0.017}], "agreement": {"margin": 0.05, "all methods": {"on_each_member's_sign": {"agree": 1, "disagree": 0, "too_close_to_tell": 2}, "on_each_pair's_order": {"agree": 3, "disagree": 0}}, "PBEsol against r²SCAN": {"on_each_member's_sign": {"agree": 2, "disagree": 0, "too_close_to_tell": 1}, "on_each_pair's_order": {"agree": 3, "disagree": 0}, "mean_difference": 0.061, "mean_absolute_difference_as_percent_of_the_mean_size": 18.4, "mean_absolute_difference_in_changes_between_members_as_percent_of_their_mean_size": 13.1}, "LAK against r²SCAN": {"on_each_member's_sign": {"agree": 2, "disagree": 0, "too_close_to_tell": 1}, "on_each_pair's_order": {"agree": 3, "disagree": 0}, "mean_difference": -0.0137, "mean_absolute_difference_as_percent_of_the_mean_size": 7.8, "mean_absolute_difference_in_changes_between_members_as_percent_of_their_mean_size": 7.4}, "HSE06 against r²SCAN": {"on_each_member's_sign": {"agree": 1, "disagree": 0, "too_close_to_tell": 2}, "on_each_pair's_order": {"agree": 3, "disagree": 0}, "mean_difference": 0.321, "mean_absolute_difference_as_percent_of_the_mean_size": 54.7, "mean_absolute_difference_in_changes_between_members_as_percent_of_their_mean_size": 30.8}, "r²SCAN with spin–orbit coupling against r²SCAN": {"on_each_member's_sign": {"agree": 2, "disagree": 0, "too_close_to_tell": 1}, "on_each_pair's_order": {"agree": 3, "disagree": 0}, "mean_difference": 0.147, "mean_absolute_difference_as_percent_of_the_mean_size": 25.1, "mean_absolute_difference_in_changes_between_members_as_percent_of_their_mean_size": 24.0}}}, {"quantity": "the mean weak-field Hall coefficient at 295 K, for equal relaxation times, in 1e-10 m³/C", "methods_and_checks": ["Plane-wave PAW DFT, on perfect crystals at zero pressure, some of which may really be disordered, or stable only at another pressure or temperature. The main method is r²SCAN. Every method takes the main one's 0 K lattice. The transport is semiclassical, and the scattering isn't calculated: all states are assumed to have equal times. The mean is a third of the Hall tensor's trace, and is negative for electrons. Our Hall coefficients missed their lab check, which was fixed beforehand for equal paths. In 15 nonmagnetic compounds at room temperature, two of them silicides and none an aluminide, the main method's differed from the measured ones by a median 59%, with one sign wrong, and 5 of 14 elements' signs were wrong too. For equal times the compounds' differed by 57%, with no sign wrong. With the phonons' own scattering they differed by 39%, with no sign wrong, in the 14 that gave a value. Most of the measurements are of films or were read off figures, and three doubtful ones were left out. Other studies of three of our worst misses, which we looked for only afterwards, differ from those used by up to tenfold and lie nearer to ours, so these figures may overstate our errors up to twofold."], "members": [{"member": "RhB (P6_3/mmc)", "note": "For a field along at least one axis, the Hall coefficient's sign depends on the scattering. In r²SCAN its bands' parts of the mean Hall coefficient for equal paths nearly cancel, so unequal scattering could change even its sign.", "r²SCAN": 2.29, "PBEsol": 2.05, "LAK": 2.62, "HSE06": 2.81, "r²SCAN with spin–orbit coupling": 2.27}, {"member": "RhTe (P6_3/mmc)", "note": "In HSE06 the program warned of a possible lower state, with a gap or unpaired spins, though true metals can get that warning too. None was searched for. The mean Hall coefficient's sign depends on the scattering: r²SCAN's for equal paths is the opposite of that for the phonons' own scattering in PBEsol, and so may be wrong.", "r²SCAN": 0.027, "PBEsol": 0.067, "LAK": -0.029, "HSE06": 0.147, "r²SCAN with spin–orbit coupling": 0.199}, {"member": "RhBi (P6_3/mmc)", "note": "In HSE06 the program warned of a possible lower state, with a gap or unpaired spins, though true metals can get that warning too. None was searched for. Its lattice has imaginary harmonic phonons at 295 K in r²SCAN, PBEsol and RPBE, of up to 4.6i meV. Whether the real crystal keeps this structure wasn't calculated. The mean Hall coefficient's sign depends on the scattering: r²SCAN's for equal paths is the opposite of that for equal times, and so may be wrong. In r²SCAN its bands' parts of the mean Hall coefficient for equal paths nearly cancel, so unequal scattering could change even its sign.", "r²SCAN": 0.615, "PBEsol": 0.619, "LAK": 0.707, "HSE06": 0.61, "r²SCAN with spin–orbit coupling": 0.454}], "agreement": {"margin": 0.05, "all methods": {"on_each_member's_sign": {"agree": 2, "disagree": 0, "too_close_to_tell": 1}, "on_each_pair's_order": {"agree": 3, "disagree": 0}}, "PBEsol against r²SCAN": {"on_each_member's_sign": {"agree": 2, "disagree": 0, "too_close_to_tell": 1}, "on_each_pair's_order": {"agree": 3, "disagree": 0}, "mean_difference": -0.0653, "mean_absolute_difference_as_percent_of_the_mean_size": 9.7, "mean_absolute_difference_in_changes_between_members_as_percent_of_their_mean_size": 12.4}, "LAK against r²SCAN": {"on_each_member's_sign": {"agree": 2, "disagree": 0, "too_close_to_tell": 1}, "on_each_pair's_order": {"agree": 3, "disagree": 0}, "mean_difference": 0.122, "mean_absolute_difference_as_percent_of_the_mean_size": 16.3, "mean_absolute_difference_in_changes_between_members_as_percent_of_their_mean_size": 17.1}, "HSE06 against r²SCAN": {"on_each_member's_sign": {"agree": 2, "disagree": 0, "too_close_to_tell": 1}, "on_each_pair's_order": {"agree": 3, "disagree": 0}, "mean_difference": 0.212, "mean_absolute_difference_as_percent_of_the_mean_size": 22.0, "mean_absolute_difference_in_changes_between_members_as_percent_of_their_mean_size": 23.2}, "r²SCAN with spin–orbit coupling against r²SCAN": {"on_each_member's_sign": {"agree": 2, "disagree": 0, "too_close_to_tell": 1}, "on_each_pair's_order": {"agree": 3, "disagree": 0}, "mean_difference": -0.003, "mean_absolute_difference_as_percent_of_the_mean_size": 12.0, "mean_absolute_difference_in_changes_between_members_as_percent_of_their_mean_size": 14.7}}}, {"quantity": "the mean weak-field Hall coefficient at 295 K, for the phonons' own scattering, in 1e-10 m³/C", "methods_and_checks": ["Plane-wave PAW DFT, on perfect crystals at zero pressure, some of which may really be disordered, or stable only at another pressure or temperature. The main method is r²SCAN. The linearised Boltzmann equation was solved at 295 K, at each functional's own 0 K lattice and without spin–orbit coupling, with harmonic phonons and their couplings from density-functional perturbation theory. It leaves out thermal expansion, anharmonicity, defects and all other scattering. The mean is a third of the Hall tensor's trace, and is negative for electrons. Our Hall coefficients missed their lab check, which was fixed beforehand for equal paths. In 15 nonmagnetic compounds at room temperature, two of them silicides and none an aluminide, the main method's differed from the measured ones by a median 59%, with one sign wrong, and 5 of 14 elements' signs were wrong too. For equal times the compounds' differed by 57%, with no sign wrong. With the phonons' own scattering they differed by 39%, with no sign wrong, in the 14 that gave a value. Most of the measurements are of films or were read off figures, and three doubtful ones were left out. Other studies of three of our worst misses, which we looked for only afterwards, differ from those used by up to tenfold and lie nearer to ours, so these figures may overstate our errors up to twofold."], "members": [{"member": "RhB (P6_3/mmc)", "r²SCAN": 2.91, "PBEsol": 2.49, "RPBE": 2.79}, {"member": "RhTe (P6_3/mmc)", "note": "In HSE06 the program warned of a possible lower state, with a gap or unpaired spins, though true metals can get that warning too. None was searched for.", "r²SCAN": 0.03, "PBEsol": 0.197, "RPBE": -0.049}, {"member": "RhBi (P6_3/mmc)", "note": "In HSE06 the program warned of a possible lower state, with a gap or unpaired spins, though true metals can get that warning too. None was searched for. Its lattice has imaginary harmonic phonons at 295 K in r²SCAN, PBEsol and RPBE, of up to 4.6i meV. Whether the real crystal keeps this structure wasn't calculated. There's no value in r²SCAN, PBEsol and RPBE."}], "agreement": {"margin": 0.05, "all methods": {"on_each_member's_sign": {"agree": 1, "disagree": 0, "too_close_to_tell": 1}, "on_each_pair's_order": {"agree": 1, "disagree": 0}}, "PBEsol against r²SCAN": {"on_each_member's_sign": {"agree": 1, "disagree": 0, "too_close_to_tell": 1}, "on_each_pair's_order": {"agree": 1, "disagree": 0}, "mean_difference": -0.126, "mean_absolute_difference_as_percent_of_the_mean_size": 20.0, "mean_absolute_difference_in_changes_between_members_as_percent_of_their_mean_size": 20.4}, "RPBE against r²SCAN": {"on_each_member's_sign": {"agree": 1, "disagree": 0, "too_close_to_tell": 1}, "on_each_pair's_order": {"agree": 1, "disagree": 0}, "mean_difference": -0.0995, "mean_absolute_difference_as_percent_of_the_mean_size": 6.8, "mean_absolute_difference_in_changes_between_members_as_percent_of_their_mean_size": 1.4}}}, {"quantity": "the transverse magnetoresistance at 295 K, in 10 T and for a path of 10 nm, in %", "methods_and_checks": ["Plane-wave PAW DFT, on perfect crystals at zero pressure, some of which may really be disordered, or stable only at another pressure or temperature. The main method is r²SCAN. Every method takes the main one's 0 K lattice. The transport is semiclassical, and the scattering isn't calculated: all states are assumed to have equal paths. It's a mean over three axes at right angles, and has no lab check."], "members": [{"member": "RhB (P6_3/mmc)", "r²SCAN": 0.42, "PBEsol": 0.42, "LAK": 0.44, "HSE06": 0.44, "r²SCAN with spin–orbit coupling": 0.42}, {"member": "RhTe (P6_3/mmc)", "note": "In HSE06 the program warned of a possible lower state, with a gap or unpaired spins, though true metals can get that warning too. None was searched for.", "r²SCAN": 1.6, "PBEsol": 1.7, "LAK": 1.5, "HSE06": 1.5, "r²SCAN with spin–orbit coupling": 1.6}, {"member": "RhBi (P6_3/mmc)", "note": "In HSE06 the program warned of a possible lower state, with a gap or unpaired spins, though true metals can get that warning too. None was searched for. Its lattice has imaginary harmonic phonons at 295 K in r²SCAN, PBEsol and RPBE, of up to 4.6i meV. Whether the real crystal keeps this structure wasn't calculated.", "r²SCAN": 1.1, "PBEsol": 1.1, "LAK": 1.1, "HSE06": 1.1, "r²SCAN with spin–orbit coupling": 1.0}], "agreement": {"margin": 0.01, "all methods": {"on_each_member's_sign": {"agree": 3, "disagree": 0}, "on_each_pair's_order": {"agree": 3, "disagree": 0}}, "PBEsol against r²SCAN": {"on_each_member's_sign": {"agree": 3, "disagree": 0}, "on_each_pair's_order": {"agree": 3, "disagree": 0}, "mean_difference": 0.0333, "mean_absolute_difference_as_percent_of_the_mean_size": 3.2, "mean_absolute_difference_in_changes_between_members_as_percent_of_their_mean_size": 8.5}, "LAK against r²SCAN": {"on_each_member's_sign": {"agree": 3, "disagree": 0}, "on_each_pair's_order": {"agree": 3, "disagree": 0}, "mean_difference": -0.0267, "mean_absolute_difference_as_percent_of_the_mean_size": 3.8, "mean_absolute_difference_in_changes_between_members_as_percent_of_their_mean_size": 10.2}, "HSE06 against r²SCAN": {"on_each_member's_sign": {"agree": 3, "disagree": 0}, "on_each_pair's_order": {"agree": 3, "disagree": 0}, "mean_difference": -0.0267, "mean_absolute_difference_as_percent_of_the_mean_size": 3.8, "mean_absolute_difference_in_changes_between_members_as_percent_of_their_mean_size": 10.2}, "r²SCAN with spin–orbit coupling against r²SCAN": {"on_each_member's_sign": {"agree": 3, "disagree": 0}, "on_each_pair's_order": {"agree": 3, "disagree": 0}, "mean_difference": -0.0333, "mean_absolute_difference_as_percent_of_the_mean_size": 3.2, "mean_absolute_difference_in_changes_between_members_as_percent_of_their_mean_size": 8.5}}}]}